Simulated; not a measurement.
{"formula": "BaMoOF4", "space_group": "Pbcm", "property": "electronic permittivity and Born charges", "method": {"name": "HSE06 perturbation theory, with the ions held, on the structure from r²SCAN+U (U = 2.7 eV on Mo), in its magnetic order", "program": "dft", "known_error": "In our tests of HSE06 on 15 magnetic insulators, beside four in which it gave no value or didn't finish, the electronic permittivity was typically 6% from the measured one, and no crystal's mean error was much over 10%, except in two compounds of Eu, whose values were 20 and 51% too high, but no tested crystal had a moment on a 4d or 5d metal."}, "notes": ["The indices and the reflectance, at normal incidence, hold well below the gap and above the vibrations, and the polarisability is by Clausius and Mossotti's relation. A single permittivity is a mean over directions, and the single index and the reflectance follow from the mean electronic permittivity. The principal indices are listed lowest first, and the birefringence is their spread.", "Tensors have x along a and y in the plane of a and b, and a Born tensor is that of the atom at its site's listed position, with a row for each direction of the field. An element's sites are numbered in the structure's order.", "The structure's stability wasn't tested in HSE06.", "The remaining notes are on the crystal's structure and ground state.", "The gap in r²SCAN+U may be too narrow, but a U on Mo or W can also open a gap in a crystal that is really a metal.", "r²SCAN+U can choose the wrong magnetic order, or give one to a crystal that really has none."], "caution": "Some of these results are doubtful; see the notes after them.", "values": {"electronic_permittivity": 3.81, "refractive_index": 1.95, "principal_refractive_indices": [1.598, 1.731, 2.422], "birefringence": 0.824, "reflectance_below_the_gap": 0.104, "electronic_polarisability_Å3_per_formula_unit": 12.0, "electronic_permittivity_tensor": [[2.55, 0, 0], [0, 3.0, 0], [0, 0, 5.87]], "born_charges_e": [{"site": "Ba", "mean": 2.8, "tensor": [[2.74, 0.07, 0], [0.09, 3.06, 0], [0, 0, 2.6]]}, {"site": "Mo", "mean": 3.74, "tensor": [[3.32, 0.07, 0], [-0.01, 3.71, 0], [0, 0, 4.18]]}, {"site": "O", "mean": -1.59, "tensor": [[-1.05, 0, 0], [0, -1.06, -0.01], [0, -2.58, -2.66]]}, {"site": "F1", "mean": -1.17, "tensor": [[-1.29, -0.44, 0], [-0.64, -1.42, 0], [0, 0, -0.8]]}, {"site": "F2", "mean": -1.07, "tensor": [[-1.65, -0.75, 0], [-0.46, -0.93, 0], [0, 0, -0.62]]}, {"site": "F3", "mean": -1.36, "tensor": [[-1.04, 0.25, 0.36], [0.39, -1.68, -0.57], [0.49, -0.62, -1.36]]}]}, "structure": {"cell": {"a": 5.198, "b": 14.048, "c": 5.72}, "sites": [["Ba", "4d", 0.2401, 0.0917, 0.25], ["Mo", "4d", 0.1889, 0.8246, 0.25], ["O", "4c", 0.9493, 0.25, 0], ["F", "4d", 0.1135, 0.4181, 0.25], ["F", "4d", 0.4817, 0.2509, 0.25], ["F", "8e", 0.3329, 0.5796, 0.5173]], "relaxed_in": "r²SCAN+U (U = 2.7 eV on Mo)", "starting_structure": "a guess, made by putting other elements into another crystal's structure, and relaxing or resizing it with learned potentials"}, "ground_state": {"method": "r²SCAN+U", "program": "dft", "energy_above_hull_meV_per_atom": 0, "magnetic_order": "ferromagnetic", "kind_of_order_is_decided_in_this_method": false}, "notes_on_the_results": {"notes": ["Where the gap without exact exchange is narrow or closed, as it is here, HSE06's electronic permittivity can be far off.", "The remaining notes are on the crystal's structure and ground state.", "The magnetic order is undecided, since the lowest states are too close to rank with confidence."]}, "run_times": {"this_property": ["HSE06 single point (28 atoms, 24 k-points, spin-polarised): 9.3 min on 16 vCPUs (Intel Xeon).", "HSE06 DFPT permittivity and Born charges with their ground state (28 atoms, 24 k-points, further k-points of its own for the field's response, spin-polarised): 23 min on 32 vCPUs (Intel Xeon).", "Together these used 15 vCPU-hours."]}}